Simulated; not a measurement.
{"formula": "ScRh2Sn", "space_group": "I4/mmm", "property": "optical response and colour of a metal", "method": {"name": "r²SCAN", "program": "dft", "known_error": "In our tests on 21 metals, its reflectance near 633 nm missed the measured one by 4 percentage points in the median, but by 19 to 28 in copper, TiN and AuAl₂, and in an earlier test by 38 in VN."}, "notes": ["The spectrum is that of independent particles, without local fields or spin–orbit coupling. The free electrons' damping isn't calculated, but taken as 0.1 eV. The transitions between bands are smeared by 0.1 eV, and their lifetimes, which would smooth peaks and dips, are left out.", "A reflectance is a flat surface's at normal incidence, and the colour is that of its mirror reflection in daylight. They and ε are means over polarisations. The film is free-standing and has that mean ε, and the sunlight is AM1.5G. The sphere is far smaller than the wavelength, and a value for a range is a mean over photon energy.", "The lowest plasmon is taken as the first energy at which ε₁ rises through zero with an ε₂ under 2, or under 5 if that zero is sharp. The strongest peak of energy loss can lie far higher. Over 8 eV ε₁ often grazes zero, so the plasmon can be many eV wide, and another zero could have counted. Its energy hasn't been tested against measurement."], "structure": {"cell": {"a": 4.338, "c": 6.962}, "sites": [["Sc", "2a", 0, 0, 0], ["Rh", "4d", 0, 0.5, 0.25], ["Sn", "2b", 0, 0, 0.5]], "relaxed_in": "r²SCAN", "starting_structure": "a calculated one from the Open Quantum Materials Database"}, "values": {"unscreened_plasma_energy_of_free_electrons_eV": 4.8, "least_unscreened_plasma_energy_over_polarisations_eV": 2.55, "polarisation_of_plasmon_and_onset": "along c", "lowest_plasmon_eV": 13.95, "interband_onset_eV": null, "reflectance_percent": {"450 nm": 43, "550 nm": 46, "633 nm": 48, "650 nm": 49}, "permittivity_at_633_nm": {"ε1": 6.8, "ε2": 17}, "interband_ε2": {"0.5 eV": 13, "0.75 eV": 12, "1 eV": 14, "1.25 eV": 16, "1.5 eV": 17, "2 eV": 16, "3 eV": 14, "5 eV": 13}, "colour_CIELAB": {"L*": 73, "a*": 1, "b*": 3, "C*": 3}, "sunlight_absorbed_by_an_opaque_piece_percent": 47, "daylight_through_a_10_nm_film_percent": 27, "width_of_hyperbolic_range_eV": 0.12, "absorption_of_a_small_sphere_in_water_um2_per_um3": {"400 to 700 nm": 15, "700 to 1350 nm": 4.7}, "mean_interband_ε2_from_800_to_2500_nm": 14}, "ground_state": {"method": "r²SCAN", "program": "dft", "energy_above_hull_meV_per_atom": 0, "magnetic_order": "none"}, "notes_on_the_results": {"notes": ["The free electrons' plasma energy is 4.80 eV (2.6 across c and 7.5 along c). The plasmon is given for light polarised along c, where the crystal conducts best. That polarisation's ε₁ first rises through zero at 2.13 eV, but with an ε₂ of 8.0 that is too damped to count as a plasmon. The lowest zero that is sharp, or has little loss, is the plasmon at 13.95 eV.", "Up to 8 eV, the mean ε₂ of the transitions between bands has local peaks of 17 at 1.4 eV and 14 at 4.6 eV. For light polarised along c, the ε₂ of the transitions between bands is already over 1 at 0.3 eV, the lowest energy that is looked at, so no onset is given. A clear window, in which it stays under 1 just above the plasmon, is looked for only where the plasmon lies under 5 eV.", "At 633 nm, by axis, ε is 11 + 21i across c and −2.0 + 7.7i along c. Depending on the polarisation, it reflects 49% across c and 45% along c, a contrast of 5 points by the unrounded values.", "The absorption of a small sphere of it in water has no strong, clear peak between 0.5 and 5 eV, but rises to 42 μm² per μm³ by 5 eV. The sphere's plasmon needs ε₁ near −3.5 and a small ε₂.", "From 0.81 eV to 0.93 eV the crystal is hyperbolic: ε₁ is negative for one polarisation and positive for another, and in both larger in size than ε₂. The loss matters least at 0.87 eV, where ε is 18 + 17i across c and −57 + 13i along c. Its lower end is set by the positive ε₁, and just beyond it ε is 16 + 16i across c. Its upper end is set by the positive ε₁, and just beyond it ε is 18 + 18i across c."]}, "run_times": {"this_property": ["r²SCAN single point with independent-particle optics (4 atoms, 10×10×10 k-mesh, 36 empty bands): 3.7 min on 4 vCPUs (AMD EPYC)."]}}